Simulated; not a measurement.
{"material": "amorphous SiO₂/largely crystalline HfO₂ with an oxide layer of Ho", "family": "dipole layers between amorphous silica and largely crystalline hafnia", "design": {"dopant": "Ho", "codopant": null, "share": 50}, "added_cations_1e14_per_cm2": {"Ho": 7.26}, "method": "Learned potentials made this structure. NEP89 quenched the two films, and PET-MAD relaxed them, and then, with every mass set to 25 u, melted the middle of the stack at 5000 K, held it at 3200 K for 4.5 ps, cooled it to 1400 K in 9 ps and then to 100 K, and relaxed it. r²SCAN in our DFT code at 500 eV (PAW, Γ point, dipole correction) then relaxed it for up to 12 steps, towards 0.12 eV/Å. Atoms tagged 0 stayed where the potentials put them, and those tagged 2 moved as one body. The undoped stacks' and crystalline oxides' values were calculated beforehand in our DFT code, with the same PAW files. A threshold shift is the vacuum step of a blank, which is the same stack with a layer of HfO₂, less this stack's. The learned potential is poor for open 4f shells, so it melted Y in place of Ho, and only the DFT relaxation tells the two apart. There Ho is trivalent, with its 4f electrons held in the core, so their levels are left out of the gap.", "check_against_measurements": "This method missed its check: for six elements, differences between mean shifts were 0.32 V off, where 0.25 was allowed and predicting no change gives 0.44. That supports a large change's direction, and not its size. The other quantities are unchecked. No measured shift was compared for Ho.", "limits": "There is no silicon channel, gate metal or fixed charge, and the layer was put at the interface by hand. The potentials have no explicit long-range electrostatics. PET-MAD's energies favour large dipoles more than r²SCAN's do, so it probably exaggerates differences between layers. The slab's free faces can set its gap. The melt's height is fixed by an assumed volume for each oxide, which the added thickness mostly repeats.", "note": "This is one small glass. Its step scatters from glass to glass by 0.6 to 1.2 V, depending on the layer, so only the mean of many is a prediction. A state's shares are as our DFT code divides it among the atoms, and another division would give other shares.", "caution": "Some of these results are doubtful; see the notes after them.", "zero_of_the_shifts": "The blank only adds HfO₂ to HfO₂, which should shift nothing, yet its vacuum step lies 0.26 ± 0.05 V from that of the stack with no layer, for an unknown cause. So the zero of these shifts is unsure by about that much, and those from the blank were mostly more negative than the measured ones.", "threshold_shift_of_all_cells_V": {"mean": -0.288, "standard_error": 0.065, "cells": 128, "mean_from_the_stack_with_no_layer": -0.023}, "r2SCAN": {"vacuum_step_hafnia_less_silica_eV": -1.562, "slab_gap_eV": 4.139, "highest_filled_state_shares": {"O": 0.95, "Si": 0.0, "Hf": 0.02, "Ho": 0.03}, "lowest_empty_state_shares": {"O": 0.51, "Si": 0.0, "Hf": 0.4, "Ho": 0.09}, "threshold_shift_V": -0.296, "largest_force_left_eV_per_angstrom": 0.101, "dopants": {"Ho": {"effective_coordination_number": 5.33, "oxygen_bond_angstrom": 2.246, "share_of_its_oxygens_on_Si": 0.34, "share_of_its_oxygens_on_Hf": 0.77}}, "Si_O_Si_bridges": 40, "oxygens_on_one_Si": 16, "O_O_bonds": 0}, "structure_from_the_learned_potentials": {"cell_angstrom": [10.5, 10.5, 29.0], "elements": "O O Si O Si O O O O O Si Si O O O O O O O Si O O Si O O O O O Si O O O O Si O Si O Si O O Si O O O Si O O O Si O Si Si Si Si Si O O O O O O O O O Si Si Si Si O Si O Si Hf O O O Hf Hf O O O O O O Hf Hf O O O O O O O O O O O O O O O Hf Hf O O Hf Hf O O Hf Hf O O O Hf O O Hf Hf Hf O Hf O O O O O Hf O O Hf Hf O Hf O O O O Hf Hf O O Hf Hf Ho O Ho Ho O O O O Ho O Ho O Ho O O O O Ho O Ho", "tags": "00010011011110000011101100110101000001010110010010111111110011111000000011221221212122212111122122222211211112222122112211212112221121111212111211111111111111111111", "positions_angstrom": [[3.497, 2.172, 6.146], [4.709, 10.22, 8.473], [0.591, 2.062, 8.508], [7.453, 2.57, 9.203], [2.102, 1.363, 6.156], [1.678, 7.81, 5.049], [0.886, 2.195, 10.093], [4.647, 10.31, 12.601], [9.574, 1.588, 8.165], [8.752, 0.474, 10.388], [6.738, 3.957, 9.629], [1.39, 3.049, 15.658], [5.334, 3.727, 10.43], [1.025, 2.388, 5.491], [9.637, 4.157, 6.239], [4.038, 8.484, 5.701], [7.383, 0.137, 8.116], [5.687, 0.768, 6.306], [4.638, 8.337, 10.734], [4.231, 4.563, 11.288], [0.804, 4.555, 15.861], [10.448, 8.305, 8.782], [4.624, 1.023, 9.453], [7.63, 4.609, 10.796], [1.365, 6.654, 7.429], [8.922, 6.267, 7.86], [8.44, 7.214, 10.319], [2.322, 7.863, 9.707], [2.509, 8.99, 5.807], [9.725, 0.965, 12.84], [2.26, 10.498, 5.281], [3.25, 1.187, 10.251], [4.19, 7.248, 8.077], [8.236, 1.189, 8.984], [9.948, 6.637, 5.514], [6.011, 10.142, 7.448], [7.526, 5.428, 5.82], [3.84, 7.319, 9.69], [5.747, 3.474, 6.221], [4.81, 4.992, 12.742], [4.978, 2.168, 6.761], [1.351, 1.957, 16.838], [0.466, 2.502, 14.443], [4.911, 2.234, 8.404], [9.001, 5.64, 6.368], [6.095, 3.326, 15.474], [5.216, 6.1, 6.181], [1.629, 1.094, 7.705], [0.674, 1.148, 13.545], [0.963, 3.523, 7.868], [4.288, 8.731, 12.326], [9.574, 6.952, 9.165], [5.944, 0.715, 12.141], [2.217, 2.166, 11.032], [7.46, 3.53, 16.377], [3.912, 5.865, 10.358], [2.899, 3.605, 11.326], [1.796, 1.466, 12.419], [6.573, 4.87, 8.274], [2.074, 9.091, 7.359], [8.121, 7.633, 20.019], [5.814, 0.834, 10.526], [9.428, 8.962, 12.321], [10.488, 5.821, 9.891], [8.894, 10.445, 11.924], [6.244, 4.941, 6.667], [4.938, 7.596, 6.709], [1.471, 7.997, 8.354], [6.199, 8.6, 6.981], [1.042, 6.544, 5.83], [1.518, 5.007, 5.546], [0.704, 3.779, 6.266], [8.207, 6.302, 18.461], [4.504, 5.254, 20.265], [6.331, 6.525, 22.136], [9.831, 4.002, 21.946], [8.091, 0.905, 18.449], [8.08, 5.41, 22.428], [8.076, 9.289, 23.882], [9.521, 2.181, 19.24], [6.33, 4.0, 21.944], [1.096, 10.415, 20.264], [2.83, 6.524, 22.138], [1.728, 8.033, 18.671], [4.58, 5.41, 22.428], [1.079, 0.162, 22.414], [8.083, 6.85, 23.948], [1.427, 2.901, 19.562], [9.829, 1.281, 22.128], [1.066, 5.332, 20.358], [8.295, 4.302, 15.237], [8.087, 6.186, 13.03], [1.946, 7.298, 15.573], [4.578, 9.29, 23.886], [4.58, 6.849, 23.951], [2.798, 0.137, 18.236], [6.327, 9.253, 21.933], [4.578, 4.036, 23.897], [9.83, 6.527, 22.126], [4.578, 1.594, 23.943], [9.83, 9.256, 21.931], [6.331, 7.999, 23.519], [6.46, 8.763, 19.766], [4.461, 0.141, 20.28], [2.83, 9.25, 21.932], [4.372, 3.508, 16.395], [10.066, 4.026, 19.807], [4.486, 8.134, 19.661], [4.475, 1.324, 16.557], [1.079, 5.41, 22.427], [9.83, 7.998, 23.513], [1.081, 4.036, 23.899], [1.079, 1.593, 23.945], [1.202, 10.378, 14.43], [2.83, 7.999, 23.519], [2.829, 1.277, 22.127], [2.481, 5.491, 17.993], [0.776, 6.51, 17.085], [9.83, 2.743, 23.526], [6.329, 2.742, 23.525], [9.983, 6.796, 15.358], [9.386, 5.455, 11.497], [8.078, 4.036, 23.901], [7.134, 4.519, 17.656], [2.828, 4.0, 21.943], [6.345, 10.136, 18.224], [2.911, 3.195, 15.152], [4.578, 0.161, 22.412], [1.075, 6.849, 23.948], [6.329, 1.277, 22.13], [9.942, 5.052, 14.39], [4.858, 1.067, 18.53], [8.079, 1.594, 23.947], [2.765, 4.442, 19.65], [9.868, 10.416, 18.083], [9.946, 5.051, 18.117], [8.194, 4.999, 20.16], [1.078, 9.288, 23.885], [0.844, 1.204, 18.638], [8.079, 0.164, 22.413], [5.404, 7.879, 13.161], [0.327, 6.12, 12.864], [2.839, 9.254, 19.802], [2.83, 2.743, 23.522], [9.954, 8.838, 19.67], [9.678, 7.533, 17.901], [6.96, 4.049, 13.21], [0.656, 8.077, 13.826], [7.283, 10.236, 12.374], [6.199, 2.091, 12.845], [2.87, 8.26, 12.953], [4.533, 5.501, 16.132], [4.247, 7.038, 17.722], [6.413, 7.195, 18.233], [6.209, 4.027, 19.694], [6.511, 2.006, 19.212], [7.364, 7.892, 12.081], [9.277, 3.924, 12.758], [8.026, 2.102, 16.824], [4.2, 8.497, 16.087], [4.226, 3.188, 18.484], [3.045, 10.28, 15.976], [8.054, 10.265, 20.211], [3.92, 6.816, 14.506]]}, "structure_after_r2SCAN": {"cell_angstrom": [10.5, 10.5, 29.0], "elements": "O O Si O Si O O O O O Si Si O O O O O O O Si O O Si O O O O O Si O O O O Si O Si O Si O O Si O O O Si O O O Si O Si Si Si Si Si O O O O O O O O O Si Si Si Si O Si O Si Hf O O O Hf Hf O O O O O O Hf Hf O O O O O O O O O O O O O O O Hf Hf O O Hf Hf O O Hf Hf O O O Hf O O Hf Hf Hf O Hf O O O O O Hf O O Hf Hf O Hf O O O O Hf Hf O O Hf Hf Ho O Ho Ho O O O O Ho O Ho O Ho O O O O Ho O Ho", "tags": "00010011011110000011101100110101000001010110010010111111110011111000000011221221212122212111122122222211211112222122112211212112221121111212111211111111111111111111", "positions_angstrom": [[3.497, 2.172, 6.146], [4.709, 10.22, 8.473], [0.591, 2.062, 8.508], [7.468, 2.577, 9.231], [2.102, 1.363, 6.156], [1.678, 7.81, 5.049], [0.893, 2.189, 10.091], [4.712, 10.316, 12.615], [9.574, 1.588, 8.165], [8.769, 0.457, 10.358], [6.725, 3.958, 9.626], [1.421, 3.21, 15.426], [5.315, 3.72, 10.411], [1.025, 2.388, 5.491], [9.637, 4.157, 6.239], [4.038, 8.484, 5.701], [7.383, 0.137, 8.116], [5.687, 0.768, 6.306], [4.654, 8.39, 10.67], [4.223, 4.574, 11.258], [0.79, 4.694, 15.586], [10.448, 8.305, 8.782], [4.637, 1.02, 9.449], [7.583, 4.644, 10.802], [1.365, 6.654, 7.429], [8.922, 6.267, 7.86], [8.474, 7.196, 10.288], [2.319, 7.863, 9.707], [2.509, 8.99, 5.807], [9.775, 0.951, 12.774], [2.26, 10.498, 5.281], [3.273, 1.199, 10.252], [4.19, 7.248, 8.077], [8.236, 1.189, 8.984], [9.948, 6.637, 5.514], [6.011, 10.142, 7.448], [7.526, 5.428, 5.82], [3.844, 7.341, 9.678], [5.747, 3.474, 6.221], [4.816, 4.995, 12.71], [4.978, 2.168, 6.761], [1.558, 2.302, 16.742], [0.449, 2.437, 14.41], [4.911, 2.234, 8.404], [9.001, 5.64, 6.368], [6.095, 3.31, 15.282], [5.216, 6.1, 6.181], [1.629, 1.094, 7.705], [0.71, 1.129, 13.498], [0.963, 3.523, 7.868], [4.358, 8.748, 12.268], [9.598, 6.951, 9.133], [6.0, 0.717, 12.117], [2.233, 2.179, 11.014], [7.449, 3.592, 16.161], [3.928, 5.897, 10.362], [2.879, 3.639, 11.289], [1.85, 1.473, 12.403], [6.573, 4.87, 8.274], [2.074, 9.091, 7.359], [8.169, 7.68, 19.766], [5.838, 0.813, 10.504], [9.465, 8.953, 12.253], [10.528, 5.803, 9.802], [8.927, 10.436, 11.883], [6.244, 4.941, 6.667], [4.938, 7.596, 6.709], [1.471, 7.997, 8.354], [6.199, 8.6, 6.981], [1.042, 6.544, 5.83], [1.518, 5.007, 5.546], [0.704, 3.779, 6.266], [8.28, 6.35, 18.223], [4.567, 5.252, 19.908], [6.405, 6.543, 21.802], [9.905, 4.02, 21.613], [8.172, 0.942, 18.076], [8.155, 5.427, 22.095], [8.15, 9.306, 23.548], [9.586, 2.204, 18.892], [6.405, 4.018, 21.611], [1.176, 10.406, 19.928], [2.904, 6.542, 21.804], [1.921, 7.966, 18.31], [4.654, 5.428, 22.094], [1.153, 0.18, 22.08], [8.158, 6.868, 23.615], [1.458, 2.851, 19.421], [9.904, 1.299, 21.794], [1.147, 5.337, 20.025], [8.2, 4.484, 15.059], [8.162, 6.212, 12.982], [2.048, 7.313, 15.355], [4.652, 9.307, 23.552], [4.654, 6.867, 23.618], [2.854, 0.093, 17.862], [6.401, 9.27, 21.599], [4.652, 4.053, 23.564], [9.904, 6.545, 21.793], [4.652, 1.612, 23.609], [9.904, 9.273, 21.597], [6.405, 8.017, 23.185], [6.519, 8.801, 19.428], [4.534, 0.156, 19.924], [2.904, 9.268, 21.598], [4.328, 3.465, 16.117], [10.129, 4.034, 19.499], [4.572, 8.146, 19.394], [4.469, 1.285, 16.193], [1.153, 5.428, 22.093], [9.904, 8.015, 23.18], [1.155, 4.054, 23.565], [1.154, 1.611, 23.611], [1.255, 10.341, 14.342], [2.904, 8.017, 23.186], [2.903, 1.294, 21.793], [2.548, 5.398, 17.692], [0.889, 6.571, 16.894], [9.904, 2.761, 23.193], [6.404, 2.76, 23.191], [10.029, 7.009, 15.196], [9.428, 5.441, 11.402], [8.153, 4.053, 23.567], [7.168, 4.553, 17.455], [2.902, 4.018, 21.61], [6.44, 10.155, 17.857], [2.895, 3.406, 14.796], [4.652, 0.178, 22.079], [1.149, 6.866, 23.615], [6.404, 1.295, 21.797], [9.848, 5.267, 14.261], [4.93, 1.049, 18.161], [8.153, 1.611, 23.613], [2.826, 4.367, 19.355], [9.965, 10.463, 17.735], [9.99, 5.084, 17.829], [8.25, 5.014, 19.877], [1.152, 9.306, 23.551], [0.931, 1.244, 18.323], [8.154, 0.181, 22.08], [5.468, 7.849, 13.051], [0.338, 6.202, 12.714], [2.916, 9.259, 19.459], [2.904, 2.76, 23.189], [9.949, 8.951, 19.383], [9.786, 7.572, 17.73], [6.98, 4.076, 13.089], [0.738, 8.124, 13.686], [7.327, 10.228, 12.348], [6.267, 2.107, 12.776], [2.942, 8.305, 12.896], [4.633, 5.448, 15.947], [4.333, 6.944, 17.533], [6.5, 7.249, 17.942], [6.274, 4.003, 19.403], [6.579, 2.012, 18.849], [7.439, 7.893, 12.039], [9.316, 3.95, 12.69], [8.115, 2.18, 16.503], [4.35, 8.367, 15.892], [4.274, 3.119, 18.207], [3.196, 10.091, 15.652], [8.143, 10.305, 19.862], [3.988, 6.725, 14.34]]}, "notes_on_the_results": {"known_limit": "Where our DFT code holds a lanthanide's 4f shell in the core, it uses pslibrary's PAW files with an added f projector. That projector was set by agreement with VASP, so a repeat in VASP isn't wholly independent. "}, "run_times": ["melt and quench of 2 cells with the learned potential PET-MAD, 64 runs (164 atoms): 2,412 to 5,199 s each on 4 vCPUs (AMD EPYC, Intel Xeon).", "r²SCAN relaxation in our DFT code, 128 runs (164 atoms): 117 to 1,041 s each on 16 vCPUs (AMD EPYC, Intel Xeon).", "HSE06 single point in our DFT code, 4 runs (164 atoms): 493 to 879 s each on 16 vCPUs (AMD EPYC, Intel Xeon)."]}